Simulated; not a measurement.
{"formula": "InAlP2", "space_group": "P-4m2", "property": "second-order optical susceptibility", "method": {"name": "r²SCAN perturbation theory to third order, for the electrons at low frequency with the ions held", "program": "The DFT code, with our own scripts for the figures over directions", "known_error": "In our tests on 17 crystals with gaps over 1.5 eV in r²SCAN, a main entry was typically 15% from the one measured with infrared light and at worst 3 times it, in NaNO₂, and small entries were far rougher."}, "notes": ["The response has local fields but no excitons, and keeps r²SCAN's own gap, which is about 1.9 eV on its k-mesh, though a mesh can miss the band edges.", "d is half of χ⁽²⁾, in Voigt's notation with x, y and z along a, b and c. Symmetry, and Kleinman's at low frequency, gives the entries that aren't listed, and all change sign in the inverted crystal.", "A powder's d is Kurtz and Perry's root mean square over orientations, which ignores phase matching. The largest d is a size, without its sign.", "A direction in square brackets is a lattice vector's.", "The remaining notes are on the crystal's structure and ground state.", "The gap in r²SCAN is typically 20 to 30% too narrow, by our tests."], "caution": "The crystal's structure or ground state is in some doubt; see the notes after the results.", "values": {"powder_d_pm_per_V": 26.9, "largest_d_with_pump_and_harmonic_polarised_alike_pm_per_V": 36.8, "light_polarised_for_that_d": "along [201]", "d_pm_per_V": {"d31": -31.8}, "refractive_indices_for_light_polarised": {"across c": 2.882, "along c": 2.902}, "miller_ratio_pm_per_V": 0.068}, "measured": ["Measured on AlInP2 (alloy, F-43m): refractive index 2.9251 (film, at 1735.21 nm, spectroscopic ellipsometry at 1.735 µm)."], "structure": {"cell": {"a": 4.017, "c": 5.693}, "sites": [["In", "1a", 0, 0, 0], ["Al", "1c", 0.5, 0.5, 0.5], ["P", "2g", 0, 0.5, 0.2725]], "relaxed_in": "r²SCAN", "starting_structure": "a calculated one, made by putting other elements into a structure from the Materials Project or the Crystallography Open Database and relaxing it with the learned potential PET-OMat"}, "ground_state": {"method": "r²SCAN", "program": "dft", "energy_above_hull_meV_per_atom": 14, "magnetic_order": "none"}, "notes_on_the_results": {"notes": ["Miller's ratio is the powder's d over the cube of the mean linear susceptibility. The run bounds its own numerical error at 0.03 pm/V in an entry of d.", "The remaining notes are on the crystal's structure and ground state.", "Another structure of this formula, one from Alexandria in space group I-42d, lies 14 meV per atom below the crystal."]}, "run_times": {"this_property": ["r²SCAN DFPT Raman tensors and χ⁽²⁾ with their ground state (4 atoms, 144 k-points, 1,296-point k-mesh for the density and further k-points of its own for the field's response): 36 s on 16 vCPUs (AMD EPYC)."]}}